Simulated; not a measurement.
{"formula": "CuAl2Br8", "space_group": "C2/m", "property": "effective masses", "method": {"name": "r²SCAN+rVV10 without spin–orbit coupling or phonons, as the bare bands' conductivity masses, averaged over each edge's carriers at 300 K", "program": "The DFT code and BoltzTraP2 26.3.1"}, "notes": ["A carrier's mass is the harmonic mean over directions.", "The distance to the next band is the least at one k-point, among the states within 0.1 eV of the edge.", "The moments are held in their order, which a real crystal may have lost at 300 K. Another order, even of nearly the same energy, can halve or double a heavy mass.", "Values are capped at 50 mₑ. A heavier mass is only rough, and the interpolation's noise can make it far too light.", "The remaining notes are on the crystal's structure and ground state.", "Without a U, the gap in r²SCAN+rVV10 of a compound with moments on an open d shell can be several times too narrow.", "r²SCAN+rVV10 can choose the wrong magnetic order, or give one to a crystal that really has none."], "caution": "Some of these results are doubtful; see the notes after them.", "values": {"electron_mass_mₑ": "over 50", "electron_masses_by_direction_mₑ": {"along b": 25, "normal to the bc plane": "over 50", "along c": "over 50"}, "electron_density_of_states_mass_mₑ": 16, "effective_density_of_conduction_states_at_300_K_per_cm3": 1.6e+21, "distance_to_the_next_conduction_band_of_its_spin_eV": 3.51, "hole_mass_mₑ": 9.1, "hole_masses_by_direction_mₑ": {"at 2° from the normal to the bc plane": 5.5, "along b": 13, "at 2° from c": 14}, "hole_density_of_states_mass_mₑ": 7.7, "effective_density_of_valence_states_at_300_K_per_cm3": 5.4e+20, "distance_to_the_next_valence_band_of_its_spin_eV": 0.0}, "structure": {"cell": {"a": 13.222, "b": 7.998, "c": 6.314, "beta": 92.77}, "sites": [["Cu", "2a", 0, 0, 0], ["Al", "4i", 0.1833, 0, 0.3764], ["Br", "4i", 0.1808, 0, 0.7369], ["Br", "4i", 0.3443, 0, 0.2721], ["Br", "8j", 0.0832, 0.2171, 0.2231]], "relaxed_in": "r²SCAN+rVV10", "starting_structure": "a calculated one from the Alexandria database"}, "ground_state": {"method": "r²SCAN+rVV10", "program": "dft", "energy_above_hull_meV_per_atom": 13, "magnetic_order": "antiferromagnetic", "kind_of_order_is_decided_in_this_method": false}, "notes_on_the_results": {"notes": ["Electrons: 24.8 mₑ along b, 270 normal to the bc plane and 2900 along c, with a harmonic mean of 67. Their density-of-states mass, with all bands and valleys, is 15.7 mₑ. At the edge's own wavevector, the next band of its spin lies 4.34 eV higher. Among the states within 0.1 eV of the edge, that vertical distance falls to about 3.51 eV.", "The gap of these bands, 0.93 eV, is well under HSE06's, 2.09, but HSE06 can overstate the gaps of such compounds, so either may be the nearer.", "The magnetic cell is twice as large as the crystal's primitive cell. That folds the bands, so the next band can be the same one, brought from another wavevector.", "The remaining notes are on the crystal's structure and ground state.", "The crystal's relaxation moved far from the starting structure.", "The magnetic order is undecided, since the lowest states are too close to rank with confidence."], "on_the_method": {"known_error": "We have no test on magnets or on bands as narrow as its electrons' and holes', whose masses depend strongly on the functional, and whose real carriers often hop as small polarons."}}, "run_times": {"this_property": ["r²SCAN+rVV10 single point with band energies, 6 runs (22 atoms, 60 k-points, spin-polarised): from 19 s (bands at 1 k-point) to 2.4 min (bands at 320 k-points) on 16 vCPUs (Intel Xeon), summing to 7.5 min.", "BoltzTraP2, band interpolation and Boltzmann transport (22 atoms, 22 bands, 242 irreducible k-points): 5 s on 4 vCPUs (Intel Xeon).", "Together these used 2.0 vCPU-hours."]}}